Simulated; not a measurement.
{"formula": "Tl2SnS3", "space_group": "Cmcm", "property": "relaxed structure and ground state", "method": {"name": "AM05", "program": "VASP 6.6.1", "in_general": "The crystal is relaxed with density functional theory in VASP, a plane-wave PAW code, using AM05, a GGA functional, with spin. DFT starts from a learned potential's guess (PET-MAD or PET-OMat) where that lies near the starting structure, and from the starting structure too where the guess goes far. A few collinear magnetic orders are tried wherever a moment survives, and the relaxation keeps the starting symmetry unless such an order lowers it. All this is at 0 K, for perfectly ordered crystals, without zero-point energy, spin–orbit coupling, a Hubbard U or long-range dispersion forces. VASP gives the energies, forces and stresses, and our own optimiser moves the atoms and the cell, with the stress corrected for the finite cutoff.", "caveats": ["Spin–orbit coupling, which is left out, may narrow or close this gap. In our tests on 202 insulators with thallium, pooled over methods from PBE and r²SCAN to hybrids and G₀W₀, it took 0.15 eV off the gap in the median, and up to 1.0."]}, "structure": {"cell": {"a": 3.84, "b": 23.64, "c": 7.406}, "sites": [["Tl", "4c", 0, 0.0127, 0.25], ["Tl", "4c", 0, 0.8442, 0.25], ["Sn", "4c", 0, 0.6487, 0.25], ["S", "4c", 0, 0.2136, 0.25], ["S", "8f", 0, 0.4129, 0.0038]], "relaxed_in": "AM05", "starting_structure": "a measured one from the Crystallography Open Database", "before_relaxation": {"space_group": "C2/m", "cell": {"a": 23.052, "b": 3.837, "c": 7.386, "beta": 94.04}, "sites": [["Tl", "4i", 0.0059, 0, 0.2525], ["Tl", "4i", 0.1636, 0, 0.7875], ["Sn", "4i", 0.3509, 0, 0.7188], ["S", "4i", 0.2141, 0, 0.288], ["S", "4i", 0.4106, 0, 0.472], ["S", "4i", 0.413, 0, 0.9884]]}}, "values": {"volume_Å3_per_atom": 28.01, "density_g_per_cm3": 6.16, "band_gap_eV": 0.88, "least_direct_gap_eV": 0.88, "magnetic_order": "none"}, "measured": ["The calculation began from the structure of COD 1540278 (Monatshefte für Chemie 115, 1133, 1984)."], "notes_on_the_results": {"notes": ["Relaxed Tl₂SnS₃: space group Cmcm, 12 atoms in the primitive cell, 28.01 Å³ per atom, 6.16 g/cm³", "The crystal began in space group C2/m with 12 atoms in the primitive cell, and ended within 0.03 Å of this higher symmetry.", "Neighbours: Tl1 has 8 S (4 at 3.21 and 4 at 3.55 Å), 2 Sn at 3.74 Å and 4 Tl (2 at 3.75 and 2 at 3.84 Å). Tl2 has 6 S (4 at 3.10 and 2 at 3.64 Å) [2 more S at 3.95 Å]. Sn has 4 S (2 at 2.38 and 2 at 2.46 Å) [SnS₄ tetrahedron, angles 103 to 112°]. S1 has 2 Sn at 2.46 Å (103° apart) and 2 Tl at 3.64 Å. S2 has 1 Sn at 2.38 Å and 6 Tl (2 at 3.10, 2 at 3.21 and 2 at 3.55 Å). The shortest Sn–Sn distance is 3.84 Å.", "The strongest bonds, judged by their lengths, form layers, and the shortest contact between those is Tl–S at 3.64 Å.", "Elemental S couldn't be calculated in AM05, so there is no formation energy.", "Magnetism: no moments survive from a start with parallel spins.", "Band gap (AM05): 0.88 eV, direct, at Γ. Spin–orbit coupling, which is left out, may narrow or close this gap. In our tests on 202 insulators with thallium, pooled over methods from PBE and r²SCAN to hybrids and G₀W₀, it took 0.15 eV off the gap in the median, and up to 1.0."]}, "run_times": {"this_calculation": ["VASP, AM05 single point (12 atoms, 25 k-points, spin-polarised, light settings): 94 s on 16 vCPUs (AMD EPYC).", "The learned potential PET-OMat, finite-difference Hessian to precondition DFT's relaxation, 3 runs (12 atoms): 9 to 12 s each on 4 vCPUs, summing to 32 s.", "VASP, AM05 relaxation, 3 runs (12 atoms): from 3.6 min (36 k-points, 3 steps) to 11 min (36 k-points, 8 steps) on 16 vCPUs, summing to 23 min.", "VASP, AM05 single point with band energies (12 atoms, 60 k-points, bands at 154 k-points): 9.4 min on 16 vCPUs (AMD EPYC).", "Together these used 9.0 vCPU-hours."]}}